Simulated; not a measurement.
{"formula": "Sc4GaPSe2", "space_group": "P2/m", "property": "plasma frequency and Fermi velocity", "method": {"name": "r²SCAN", "program": "The DFT code and BoltzTraP2 26.3.1", "known_error": "In our tests on 28 metals, its plasma frequencies missed the measured ones by 13% in the median and were mostly too high, most of all in the magnets Fe and FeSn, at 1.7 and 2.6 times the measured."}, "notes": ["BoltzTraP2 interpolated the bands from 924 irreducible k-points. The sums over the Fermi surface are at 300 K, without spin–orbit coupling. The plasma frequency is Drude's, unscreened. All electrons are taken to have one mean free path λ, which isn't calculated. Correlations that make electrons heavier are left out."], "values": {"plasma_frequency_eV": 2.58, "rms_fermi_velocity_1e5_m_per_s": 4.69, "resistivity_times_mean_free_path_1e-16_ohm_m2": 36.1, "lowest_plasma_frequency_eV": 2.41, "highest_plasma_frequency_eV": 2.81, "resistivity_times_mean_free_path_along_best_axis_1e-16_ohm_m2": 33.5, "resistivity_times_mean_free_path_along_worst_axis_1e-16_ohm_m2": 39.7}, "structure": {"cell": {"a": 6.696, "b": 3.768, "c": 6.77, "beta": 108.61}, "sites": [["Sc", "2m", 0.2581, 0, 0.77], ["Sc", "2n", 0.2517, 0.5, 0.2414], ["Ga", "1a", 0, 0, 0], ["P", "1e", 0.5, 0.5, 0], ["Se", "1f", 0, 0.5, 0.5], ["Se", "1g", 0.5, 0, 0.5]], "relaxed_in": "r²SCAN", "starting_structure": "a calculated one from the Alexandria database"}, "ground_state": {"method": "r²SCAN", "program": "dft", "energy_above_hull_meV_per_atom": 71, "magnetic_order": "none"}, "notes_on_the_results": {"notes": ["The plasma frequency is 2.81 eV at 9° from [10−1], 2.51 along b and 2.41 at 8° from [101], with a root mean square of 2.58. On their own k-mesh, these sums have 0.23 states per eV and atom at the Fermi level.", "The resistivity times λ is 33.5 × 10⁻¹⁶ Ω m² along b, 35.5 at 11° from a and 39.7 at 11° from the normal to the ab plane, with a harmonic mean of 36.1."]}, "run_times": {"this_property": ["r²SCAN single point with band energies, 5 runs (8 atoms, 294 k-points): from 10 s (bands at 320 k-points) to 25 s (bands at 360 k-points) on 16 vCPUs, summing to 74 s.", "BoltzTraP2, band interpolation and Boltzmann transport, 3 runs (8 atoms, 5 bands): from 3 s (360 irreducible k-points) to 6 s (924 irreducible k-points) on 4 vCPUs (Intel Xeon), summing to 14 s.", "Together these used 21 vCPU-minutes."]}}